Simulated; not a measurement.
{"formula": "ZnSeO3", "space_group": "Pnma", "property": "point defect", "of": {"defect": "O vacancy", "site": ["O", "8d", 0.1878, 0.0777, 0.3679]}, "method": {"name": "DD-RSH-CAM supercell at one k-point, with the atoms held where r²SCAN left them after a search in PBEsol, and corrected for its size", "program": "VASP 6.6.1, with our DFT code for the band gap and the permittivities, and pydefect 0.10.1 for the correction", "known_error": "Seven anion vacancies' levels were 0.2 eV from measured ones on average."}, "notes": ["In our tests on nine oxides of Zn, Cd or main-group metals, DD-RSH-CAM's gap was always wider than the measured one, by 0.7 eV on average. So this gap may be too wide, and levels may lie nearer one edge or both than is given.", "The remaining notes are on the crystal's structure and ground state.", "A real form can lie above another if it is made at high pressure or temperature. DFT can also misrank two forms, as r²SCAN puts rutile above anatase, and hcp Co above bcc.", "The gap in r²SCAN is typically 20 to 30% too narrow, by our tests."], "caution": "Some of these results are doubtful; see the notes after them.", "values": {"host_band_gap_eV": 6.33, "stable_charges": [2, 1, 0, -2], "further_charges_may_be_stable": true, "transition_levels": [{"charges": "+2/+1", "above_valence_band_eV": 2.33, "below_conduction_band_eV": 4.0}, {"charges": "+1/0", "above_valence_band_eV": 2.74, "below_conduction_band_eV": 3.58}, {"charges": "0/-2", "above_valence_band_eV": 4.25, "below_conduction_band_eV": 2.08}]}, "structure": {"cell": {"a": 5.929, "b": 7.661, "c": 5.046}, "sites": [["Zn", "4a", 0, 0, 0], ["Se", "4c", 0.0271, 0.25, 0.484], ["O", "4c", 0.0743, 0.25, 0.8203], ["O", "8d", 0.1878, 0.0777, 0.3679]], "relaxed_in": "r²SCAN", "starting_structure": "a calculated one from the Materials Project"}, "ground_state": {"method": "r²SCAN", "program": "our DFT code", "energy_above_hull_meV_per_atom": 44, "magnetic_order": "none"}, "notes_on_the_results": {"notes": ["Charges from +2 to −4 were calculated, in a supercell of 80 atoms whose images lie 10.1 Å apart. There, at one mean-value k-point, away from Γ, VASP relaxed 21 defect structures with PBEsol, and then, with r²SCAN, the best at each charge that the defect held. A relaxation stops, often at its first step in the second functional, once it is predicted to gain under 4 meV more in the first or 8 meV in the second, and that gain is counted. One that runs out of steps may have up to 50 meV left. The size correction (after Kumagai and Oba) uses a static permittivity of 10 to 21 by axis. Of two sites it is on the one that is lowest at a charge of +2, by 0.95 eV in PBEsol. Its other charges were started only there, and on another site its levels may differ.", "VASP then ran DD-RSH-CAM on seven of the defect's structures and on the perfect cell, with the atoms held. Those are the states that were stable in r²SCAN or might become so, and the hybrid hasn't tested any other charge. The valence-band top is the perfect cell's highest level, moved by r²SCAN's step from its k-point to the true top, and the gap of 6.3 eV is DD-RSH-CAM's by our DFT code. DD-RSH-CAM's share of exact exchange falls from 100% at short range to 24% at long range, which is the inverse of the crystal's electronic permittivity, and is half way between at 0.3 Å.", "The study in r²SCAN has these doubts. A charge more negative than −2 would be unusual for this defect, and isn't counted. Whether a charge more negative than −2 is stable isn't known, since that turns on an energy that this method can't give. The hybrid ran only on its structures, so a level beside a charge of −4 isn't settled here either.", "As the Fermi level rises through the gap, the defect's charge seems to go from +2 to +1, then 0, then −2, then −4. (+2/+1) lies 2.33 eV above the valence-band top and 4.00 eV below the conduction-band bottom. (+1/0) lies 2.74 eV above the valence-band top and 3.58 eV below the conduction-band bottom. (0/−2) lies 4.25 eV above the valence-band top and 2.08 eV below the conduction-band bottom. It takes more than one electron at once (negative U), and there the charge −1 lies 0.53 eV higher. (−2/−4) isn't settled, and came out 4.31 eV above the valence-band top and 2.02 eV below the conduction-band bottom. It takes more than one electron at once (negative U), and there the charge −3 lies 0.71 eV higher.", "Counting from the valence-band top, the study from r²SCAN's energies, in HSE06's gap of 5.2 eV, has (+2/+1) at 1.60 eV; (+1/0) at 2.02 eV; (0/−2) at 3.31 eV; (−2/−4) at 3.40 eV. That puts (+2/+1) 3.58 eV, (+1/0) 3.15 eV, (0/−2) 1.86 eV and (−2/−4) 1.77 eV below HSE06's conduction-band bottom. Not all of that study's levels are settled.", "At a charge of +2, its nearest Se (at first 1.73 Å away) moves about 0.7 Å outwards, and its nearest Zn (at first 2.06 Å away) moves about 0.3 Å outwards. At a charge of +1, with one unpaired electron and 57% of the atoms' spin on one Se, its nearest Se (at first 1.73 Å away) moves about 0.1 Å inwards, and its nearest Zn (at first 2.06 Å away) moves about 0.25 Å outwards. At a charge of 0, its nearest Se (at first 1.73 Å away) moves about 0.45 Å inwards, and its nearest Zn (at first 2.06 Å away) moves by under 0.05 Å on average. At a charge of −2, one O atom nearby moves 1.0 Å away from the site, and then has 2 Zn at 1.91 Å and 1 Se at 2.05 Å. At a charge of −4, one Se atom nearby moves 1.3 Å, into the empty site, and then has 3 Zn at 2.35 to 2.87 Å and 1 Se at 2.77 Å.", "At a charge of −4, DD-RSH-CAM leaves a force of 2.0 eV/Å, net of any in the perfect cell, on an atom, so that state might gain up to some tenths of an eV by relaxing.", "At a charge of −4 the defect has more electrons than its kind usually holds. The extra electrons may be trapped on the host's atoms beside it, and no run shows whether they would be lower if trapped far away.", "At a charge of −4 it has in effect become Se on O's site beside a vacancy of Se. No barrier to that change was calculated, so a plain vacancy may persist, with other levels. Only the nearest neighbours are listed, so longer bonds may be left out.", "The remaining notes are on the crystal's structure and ground state.", "The crystal lies 44 meV per atom above another structure of this formula, a measured one (COD 9017370) in space group Pbca."]}, "run_times": {"this_property": ["Our DFT code, r²SCAN DFPT permittivity and Born charges with their ground state (20 atoms, 54 k-points, further k-points of its own for the field's response): 12 s on 16 vCPUs (AMD EPYC).", "Our DFT code, RPA@r²SCAN dielectric matrix at one q-point with its ground state (20 atoms, 2 k-points, 956 empty bands, 150 eV screening cutoff): 16 s on 16 vCPUs (Intel Xeon).", "Our DFT code, DD-RSH-CAM single point (20 atoms, 24 k-points): 48 s on 16 vCPUs (Intel Xeon).", "Our DFT code, DD-RSH-CAM's screened stand-in single point with band energies (20 atoms, 24 k-points, bands at 3 k-points): 94 s on 16 vCPUs (Intel Xeon).", "Our DFT code, r²SCAN single point (20 atoms, 54 k-points): 9 s on 4 vCPUs (Intel Xeon 6975P-C).", "Our DFT code, HSE06 single point with band energies (20 atoms, 24 k-points, bands at 3 k-points): 77 s on 16 vCPUs (Intel Xeon).", "Our DFT code, r²SCAN single point with band energies (20 atoms, 96 k-points, bands at 4 k-points): 12 s on 4 vCPUs (Intel Xeon).", "Our DFT code, r²SCAN DFPT Γ-point phonons, permittivity and Born charges with their ground state (20 atoms, 54 k-points, further k-points of its own for the field's response): 56 s on 16 vCPUs (AMD EPYC).", "pydefect, finite-size charge corrections, 29 runs: 2 to 5 s each on 4 vCPUs, summing to 88 s.", "Its runs, timed or not, include those on the perfect crystal, and the semilocal search for the defect's structures."]}}